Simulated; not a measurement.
{"formula": "RaB12H12", "space_group": "P31c", "property": "relaxed structure and formation energy", "method": {"name": "r²SCAN", "program": "dft", "known_error": "On compounds other than oxides and halides in our tests, it missed measured formation enthalpies by 0.06 eV per atom and volumes by 1.6% on average."}, "notes": ["The values with spin–orbit coupling rest on a further run, with no atom moved. All the others leave it out.", "The hull is built from a list of measured and predicted phases of these elements, in the same method. Most of those were relaxed by a learned potential and then loosely by DFT, which in a few left the potential's cell as it was.", "The formation energy leaves out zero-point energy, which matters with so much hydrogen.", "A label such as B1 counts that element's sites, in the structure's order.", "The formation energy is relative to bcc Ra, α-rhombohedral B and H₂ molecules.", "Our list of phases has no other structure of this formula, so none was compared.", "Nearly all the compounds of Ra from which the hull is built are copies of like elements' compounds, so a missing competing phase is likelier than usual.", "Radium has no stable isotope, so this crystal is radioactive.", "The gap in r²SCAN is typically 20 to 30% too narrow, by our tests."], "structure": {"cell": {"a": 7.45, "c": 11.979}, "sites": [["Ra", "2b", "1/3", "2/3", -0.0023], ["B", "6c", 0.0918, 0.4714, 0.3478], ["B", "6c", 0.1372, 0.713, 0.4014], ["B", "6c", 0.184, 0.5452, 0.4865], ["B", "6c", 0.2123, 0.6956, 0.2628], ["H", "6c", 0.0002, 0.748, 0.9205], ["H", "6c", 0.081, 0.4595, 0.567], ["H", "6c", 0.0781, 0.4103, 0.8257], ["H", "6c", 0.1242, 0.717, 0.1847]], "relaxed_in": "r²SCAN", "before_relaxation": {"source": "a guess, made by putting other elements into another crystal's structure, with its cell estimated from like compounds, by learned potentials and a fit to DFT's volumes", "space_group": "P31c", "cell": {"a": 7.306, "c": 11.811}, "sites": [["Ra", "2b", "1/3", "2/3", 0], ["B", "6c", 0.0853, 0.471, 0.3473], ["B", "6c", 0.1365, 0.7185, 0.4015], ["B", "6c", 0.1801, 0.5449, 0.4876], ["B", "6c", 0.2124, 0.6996, 0.2611], ["H", "6c", 0.0027, 0.757, 0.9219], ["H", "6c", 0.0733, 0.4584, 0.5686], ["H", "6c", 0.0898, 0.4226, 0.8256], ["H", "6c", 0.1262, 0.7235, 0.181]]}}, "values": {"formation_energy_eV_per_atom": -0.394, "energy_above_hull_meV_per_atom": 0, "cohesive_energy_eV_per_atom": 4.55, "band_gap_eV": 6.1, "gap_is_direct": false, "least_direct_gap_eV": 6.13, "density_g_per_cm3": 2.12, "volume_Å3_per_atom": 11.52, "magnetic_order": "none", "formation_energy_with_spin_orbit_eV_per_atom": -0.394, "band_gap_with_spin_orbit_eV": 6.1, "least_direct_gap_with_spin_orbit_eV": 6.13, "dimensions_of_bonding": 3, "is_polar": true, "nearest_neighbours_Å": {"B–H": 1.2, "Ra–H": 2.81}, "neighbours": {"Ra": "12 H (3 at 2.81, 6 at 2.86 and 3 at 2.98 Å) [distorted RaH₁₂ icosahedron]", "B1, B2, B3 and B4": "1 H at 1.20 Å and 5 B at 1.77 to 1.78 Å", "H1, H2, H3 and H4": "1 B at 1.20 Å and 1 Ra at 2.81 to 2.98 Å"}, "shortest_distances_of_other_pairs_Å": {"Ra–B": 3.32}, "lowest_mixture_of_other_formulas": [{"formula": "Ra(BH4)2", "space_group": "Pbcn", "share_of_atoms": 0.44, "formation_energy_eV_per_atom": -0.451, "structure_is_by_analogy": true}, {"formula": "B14H16", "space_group": "C2/c", "share_of_atoms": 0.3, "formation_energy_eV_per_atom": -0.108, "structure_is_by_analogy": true}, {"formula": "B", "share_of_atoms": 0.26}], "energy_above_that_mixture_meV_per_atom": -163}, "notes_on_the_results": {"notes": ["DFT reaches this structure both by itself and after a learned potential has taken the relaxation's first steps. No distortion of lower symmetry was looked for, except any that an order of spins or orbitals brings, so the crystal may be unstable against one.", "The relaxed crystal is itself among the listed phases, one built by analogy with a form of BaB₁₂H₁₂.", "No moments survive from a start with parallel spins.", "The band gap is indirect, from H to Γ. The least direct gap lies at Γ."]}, "run_times": {"relaxation_and_ground_state": ["The learned potential PET-MAD, first guess at the structure, which DFT may not use (50 atoms): 13 s on 4 vCPUs (Intel Xeon).", "r²SCAN single point, 3 runs (50 atoms): from 19 s (81 k-points) to 44 s (18 k-points, spin-polarised) on 16 vCPUs (Intel Xeon), summing to 99 s.", "r²SCAN single point (50 atoms, 12 k-points): 27 s on 4 vCPUs (Intel Xeon).", "r²SCAN relaxation, 2 runs (50 atoms, 18 k-points): 54 s (6 steps) and 90 s (8 steps) on 16 vCPUs (Intel Xeon).", "r²SCAN single point with band energies, 2 runs (50 atoms, 18 k-points): 13 s (bands at 21 k-points) and 32 s (bands at 25 k-points) on 16 vCPUs.", "r²SCAN+SOC single point with band energies (50 atoms, 12 k-points, bands at 10 k-points): 2.3 min on 16 vCPUs (Intel Xeon).", "Together these used 1.9 vCPU-hours."]}}